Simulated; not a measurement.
{"formula": "BiTeCl", "space_group": "P3m1", "property": "refractive index and optical absorption", "method": {"name": "r²SCAN with spin–orbit coupling, by independent particles, with the shift that would give HSE06's gap without the coupling, and without excitons, local fields or phonons", "program": "dft", "known_error": "In our tests it missed 15 measured gaps of compounds of Tl, Pb or Bi by 0.4 eV on average, mostly too low, and eight refractive indices were 4% too high."}, "notes": ["Each transition is smeared by 0.1 eV, which limits how well an onset is placed.", "Local fields would lower the index and the absorption most for light polarised perpendicular to its layers. In our tests on four layered semiconductors, that index less the one within the layers was 0.2 to 0.6 too high, so a large birefringence may be half the real one, and a small one many times too small or of the wrong sign.", "The remaining notes are on the crystal's structure and ground state.", "Without spin–orbit coupling, the gap in r²SCAN+rVV10 of a compound of Pb, Bi or Po can be far wider than the real one, as it is in PbTe and Bi₂Te₃.", "With spin–orbit coupling a gap in r²SCAN+rVV10 is usually too narrow, so it needn't be nearer the real one than the gap without."], "structure": {"cell": {"a": 4.253, "c": 6.316}, "sites": [["Bi", "1a", 0, 0, 0], ["Te", "1b", "1/3", "2/3", 0.2765], ["Cl", "1c", "2/3", "1/3", 0.7341]], "relaxed_in": "r²SCAN+rVV10", "starting_structure": "a calculated one from the Alexandria database"}, "values": {"refractive_index_at_long_wavelengths": 3.28, "electronic_permittivity": 10.8, "refractive_index_at_589_nm": 3.46, "refractive_index_at_589_nm_by_polarisation": {"across c": 3.62, "along c": 3.2}, "birefringence_at_long_wavelengths": 0.657, "birefringence_at_589_nm": 0.42, "abbe_number": null, "onset_of_direct_absorption_at_1_per_μm_eV": 1.01, "onset_above_band_gap_eV": 0.08, "onset_of_direct_absorption_at_10_per_μm_eV": 1.64, "direct_absorption_at_589_nm_per_μm": 20, "efficiency_of_an_ideal_solar_cell_0.5_μm_thick_by_direct_absorption_percent": 28.1}, "ground_state": {"method": "r²SCAN+rVV10", "program": "dft", "energy_above_hull_meV_per_atom": 0, "magnetic_order": "none"}, "notes_on_the_results": {"notes": ["Every transition is moved up by 0.29 eV, which without the coupling would make the least direct gap 1.89 eV, as in HSE06. The coupling narrows r²SCAN's least direct gap by 0.93 eV, to 0.67 eV, which the shift makes 0.96 eV. It narrows r²SCAN's band gap by 0.95 eV, and the same change turns the 1.87 eV in HSE06 into 0.93 eV.", "Some polarisation reaches 1 per μm at 0.98 eV, and at 1.56 eV all of them do, a spread of 0.58 eV. By axis, it is first reached at 0.98 eV across c and 1.56 eV along c.", "Up to 8 eV, the mean ε₂, smoothed by 0.1 eV, has peaks of 14 at 3.6 eV and 11 at 5.1 eV.", "Light of 589 nm lies above the direct gap, so the index there is the real part of a complex one, which we haven't tested and which can change fast with the wavelength. The mean index doesn't rise from 656 nm to 486, where it is 3.65 and 3.56, so it has no Abbe number.", "Sunlight (AM1.5G) offers 51.8 mA/cm² above the band gap of 0.93 eV, of which a film 500 nm thick on a mirror, with no reflection at its front, absorbs 47.6. With only the radiative loss of a perfect absorber with that gap, a film's efficiency would be 28.1%.", "Without the coupling, by the same functional and shift, absorption would reach 1 per μm at 2.16 eV, which is 0.29 eV above its band gap of 1.87 eV; the spread between polarisations would be 0.23 eV; at 589 nm the absorption would be 0.83 per μm and the index 3.54; a film's efficiency would be 18.7%.", "HSE06's own gap with the coupling is 0.80 eV, where this spectrum takes 0.93."]}, "run_times": {"this_property": ["r²SCAN single point, 2 runs (3 atoms): 6 s (108 k-points) and 7 s (450 k-points) on 4 vCPUs (Intel Xeon).", "r²SCAN single point with band energies, 3 runs (3 atoms, 108 k-points): from 6 s (bands at 15 k-points) to 11 s (bands at 103 k-points) on 4 vCPUs (Intel Xeon), summing to 25 s.", "HSE06 single point with band energies (3 atoms, 108 k-points, bands at 2 k-points): 10 s on 16 vCPUs (Intel Xeon).", "r²SCAN+SOC single point with band energies (3 atoms, 108 k-points, with a search for the band edges over many further k-points): 13 s on 4 vCPUs (Intel Xeon).", "r²SCAN+SOC single point with independent-particle optics (3 atoms, 450 k-points, 28,800-point k-mesh for the optics, 74 bands): 6.4 min on 16 vCPUs (Intel Xeon).", "r²SCAN single point with independent-particle optics (3 atoms, 450 k-points, 28,800-point k-mesh for the optics, 37 bands): 73 s on 16 vCPUs (Intel Xeon).", "r²SCAN single point with independent-particle optics (3 atoms, 240 k-points, 37 bands, k·p interpolation between the k-points): 19 s on 4 vCPUs (Intel Xeon).", "Together these used 2.2 vCPU-hours."]}}